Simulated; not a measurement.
{"formula": "CoRuSi", "space_group": "P4/nmm", "property": "plasma frequency and Fermi velocity", "method": {"name": "r²SCAN", "program": "The DFT code and BoltzTraP2 26.3.1", "known_error": "In our tests on 28 metals, its plasma frequencies missed the measured ones by 13% in the median and were mostly too high, most of all in the magnets Fe and FeSn, at 1.7 and 2.6 times the measured."}, "notes": ["BoltzTraP2 interpolated the bands from 140 irreducible k-points. The sums over the Fermi surface are at 300 K, without spin–orbit coupling. The plasma frequency is Drude's, unscreened. All electrons are taken to have one mean free path λ, which isn't calculated. Correlations that make electrons heavier are left out.", "These are the figures of the magnetic order that is given, and can change much with that order.", "The remaining notes are on the crystal's structure and ground state.", "r²SCAN puts the magnetic metals Cr, Fe and Co too low in energy beside many of their compounds, so one that has been made can seem unstable, most of all where that element is among its competing phases.", "r²SCAN can give a metal moments that are too large, or that the real one lacks, and can choose the wrong order."], "caution": "The crystal's structure or ground state is in some doubt; see the notes after the results.", "values": {"plasma_frequency_eV": 3.0, "rms_fermi_velocity_1e5_m_per_s": 2.44, "resistivity_times_mean_free_path_1e-16_ohm_m2": 15.7, "lowest_plasma_frequency_eV": 2.58, "highest_plasma_frequency_eV": 3.19, "resistivity_times_mean_free_path_along_best_axis_1e-16_ohm_m2": 12.9, "resistivity_times_mean_free_path_along_worst_axis_1e-16_ohm_m2": 27.3}, "structure": {"origin_choice": 2, "cell": {"a": 3.52, "c": 5.905}, "sites": [["Co", "2a", 0.75, 0.25, 0], ["Ru", "2c", 0.25, 0.25, 0.3416], ["Si", "2c", 0.25, 0.25, 0.7419]], "relaxed_in": "r²SCAN", "starting_structure": "a calculated one from the Alexandria database"}, "ground_state": {"method": "r²SCAN", "program": "dft", "energy_above_hull_meV_per_atom": 115, "magnetic_order": "antiferromagnetic"}, "notes_on_the_results": {"notes": ["The plasma frequency is 3.19 eV in the ab plane and 2.58 along c, with a root mean square of 3.00. On their own k-mesh, these sums have 0.70 states per eV and atom at the Fermi level.", "The resistivity times λ is 12.9 × 10⁻¹⁶ Ω m² in the ab plane and 27.3 along c, with a harmonic mean of 15.7.", "The remaining notes are on the crystal's structure and ground state.", "The ground state leaves out spin–orbit coupling, which is strong on Ru, and can change or remove the moments, and with them the order and any gap."]}, "run_times": {"this_property": ["r²SCAN single point with band energies, 3 runs (12 atoms, 588 k-points, spin-polarised): from 17 s (bands at 63 k-points) to 41 s (bands at 320 k-points) on 16 vCPUs (Intel Xeon), summing to 80 s.", "BoltzTraP2, band interpolation and Boltzmann transport, 2 runs (12 atoms, 14 bands): 6 s (63 irreducible k-points) and 6 s (140 irreducible k-points) on 4 vCPUs (Intel Xeon).", "Together these used 22 vCPU-minutes."]}}